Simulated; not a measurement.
{"formula": "Pd2Au3Zn4", "space_group": "C2/m", "property": "relaxed structure and formation energy", "method": {"name": "r²SCAN", "program": "dft", "known_error": "On alloys and other crystals with few anions or none in our tests, it missed measured formation enthalpies by 0.05 eV per atom and volumes by 1.5% on average. Its competing phases and elements may have used any of our builds. Put on one zero, their energies agreed within 0.13 meV per atom in nine of ten, but about one magnetic run in fifty ended in another state."}, "notes": ["A learned potential took the relaxation's first steps, and DFT finished it. No distortion of lower symmetry was looked for, except any that an order of spins or orbitals brings, so the crystal may be unstable against one.", "The values with spin–orbit coupling rest on a further run, with no atom moved. All the others leave it out.", "The hull is built from a list of measured and predicted phases of these elements, in the same method. Most of those were relaxed by a learned potential and then loosely by DFT, which in a few left the potential's cell as it was.", "In our tests the cohesive energies of 22 transition metals missed by 0.4 eV per atom on average, and a compound carries its elements' errors in proportion.", "The states at the Fermi level are averaged over about 0.1 eV.", "A label such as Au1 counts that element's sites, in the structure's order.", "The formation energy is relative to fcc Pd (ferromagnetic in r²SCAN, unlike the real metal; the moments lower that metal by about 10 meV per Pd atom), fcc Au and hcp Zn.", "Our list of phases has no other structure of this formula, so none was compared."], "structure": {"cell": {"a": 8.265, "b": 4.02, "c": 8.337, "beta": 100.81}, "sites": [["Pd", "4i", 0.3354, 0, 0.7899], ["Au", "2a", 0, 0, 0], ["Au", "4i", 0.3341, 0, 0.4247], ["Zn", "4i", 0.0071, 0, 0.3318], ["Zn", "4i", 0.3335, 0, 0.1084]], "relaxed_in": "r²SCAN", "before_relaxation": {"source": "a calculated one from the Alexandria database", "space_group": "C2/m", "cell": {"a": 8.384, "b": 4.073, "c": 8.432, "beta": 101.56}, "sites": [["Pd", "4i", 0.3355, 0, 0.7897], ["Au", "2a", 0, 0, 0], ["Au", "4i", 0.3334, 0, 0.4256], ["Zn", "4i", 0.0064, 0, 0.3323], ["Zn", "4i", 0.3336, 0, 0.1088]]}}, "values": {"formation_energy_eV_per_atom": -0.369, "energy_above_hull_meV_per_atom": 7, "cohesive_energy_eV_per_atom": 3.08, "band_gap_eV": 0.0, "states_at_fermi_level_per_eV_per_atom": 0.23, "unenhanced_sommerfeld_coefficient_mJ_per_K2_per_mol_of_atoms": 0.53, "density_g_per_cm3": 13.0, "volume_Å3_per_atom": 15.12, "magnetic_order": "none", "formation_energy_with_spin_orbit_eV_per_atom": -0.377, "band_gap_with_spin_orbit_eV": 0.0, "states_at_fermi_level_with_spin_orbit_per_eV_per_atom": 0.23, "dimensions_of_bonding": 3, "is_polar": false, "nearest_neighbours_Å": {"Au–Zn": 2.64, "Pd–Zn": 2.66}, "neighbours": {"Pd": "7 Zn at 2.66 to 2.82 Å and 5 Au (2 at 2.84, 2 at 2.87 and 1 at 3.04 Å) [cuboctahedron]", "Au1": "8 Zn (4 at 2.69, 2 at 2.74 and 2 at 2.76 Å) and 4 Pd at 2.84 Å [cuboctahedron]", "Au2": "6 Zn at 2.64 to 2.98 Å, 3 Au (1 at 2.79 and 2 at 2.86 Å) and 3 Pd (2 at 2.87 and 1 at 3.04 Å) [cuboctahedron]", "Zn1": "6 Au at 2.66 to 2.98 Å, 3 Pd (2 at 2.69 and 1 at 2.82 Å) and 3 Zn (1 at 2.83 and 2 at 2.93 Å) [cuboctahedron]", "Zn2": "4 Au (1 at 2.64, 2 at 2.69 and 1 at 2.74 Å), 4 Pd (1 at 2.66, 2 at 2.67 and 1 at 2.71 Å) and 4 Zn (2 at 2.88 and 2 at 2.93 Å) [cuboctahedron]"}, "lowest_mixture_of_other_formulas": [{"formula": "Au5Zn3", "space_group": "Ibam", "share_of_atoms": 0.444, "formation_energy_eV_per_atom": -0.192, "structure_is_from": "the Materials Project"}, {"formula": "PdZn", "space_group": "P4/mmm", "share_of_atoms": 0.444, "formation_energy_eV_per_atom": -0.596, "structure_is_from": "the Materials Project"}, {"formula": "AuZn", "space_group": "P2_13", "share_of_atoms": 0.111, "formation_energy_eV_per_atom": -0.232, "structure_is_by_analogy": true}], "energy_above_that_mixture_meV_per_atom": 7}, "notes_on_the_results": {"notes": ["The AuZn in the mixture lies 10 meV per atom below a measured form, which is in space group Pm-3m (COD 1510322).", "The relaxed crystal is itself among the listed phases, one from Alexandria.", "No lower state came from starting with parallel spins."]}, "run_times": {"relaxation_and_ground_state": ["The learned potential PET-MAD, first guess at the structure, which DFT may not use (9 atoms): 11 s on 4 vCPUs (AMD EPYC).", "r²SCAN single point, 2 runs (9 atoms): 10 s (288 k-points, light settings) and 12 s (72 k-points, spin-polarised) on 4 vCPUs (AMD EPYC).", "r²SCAN single point, 3 runs (9 atoms): from 9 s (288 k-points, spin-polarised, light settings) to 10 s (648 k-points) on 16 vCPUs (AMD EPYC), summing to 29 s.", "r²SCAN relaxation, 2 runs (9 atoms, 5 steps): 15 s (300 k-points) and 20 s (648 k-points) on 16 vCPUs (AMD EPYC).", "r²SCAN single point with band energies (9 atoms, 300 k-points, bands at 414 k-points): 17 s on 16 vCPUs (AMD EPYC).", "r²SCAN single point with density of states (9 atoms, 147 k-points, 1,176-point k-mesh for the density of states): 9 s on 16 vCPUs (AMD EPYC).", "r²SCAN+SOC single point with density of states (9 atoms, 147 k-points, 1,176-point k-mesh for the density of states): 42 s on 16 vCPUs (AMD EPYC).", "Together these used 37 vCPU-minutes."]}}